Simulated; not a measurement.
{"formula": "Cs2PaNpS4", "space_group": "P2/m", "property": "relaxed structure and formation energy", "method": {"name": "r²SCAN+rVV10", "program": "dft", "known_error": "On compounds of Pa to Cm in our tests, with or without rVV10, it missed over 50 measured formation enthalpies by 0.07 to 0.08 eV per atom and 147 volumes by 2.2% on average."}, "notes": ["A learned potential took the relaxation's first steps, and DFT finished it. No distortion of lower symmetry was looked for, except any that an order of spins or orbitals brings, so the crystal may be unstable against one.", "The values with spin–orbit coupling rest on a further run, with no atom moved and the spins started along c. All the others leave it out. With Pa to Cm we haven't tested the coupling's effect on the formation energy against measurement, and it can differ much between functionals and between programs.", "The hull is built from a list of measured and predicted phases of these elements, in the same method. Most of those were relaxed by a learned potential and then loosely by DFT, which in a few left the potential's cell as it was.", "In our tests the cohesive energies of Th to Cm missed by up to 1 eV per atom.", "The states at the Fermi level are averaged over about 0.1 eV.", "A label such as Cs1 counts that element's sites, in the structure's order.", "The formation energy is relative to bcc Cs, tetragonal Pa, α-Np and orthorhombic S₈.", "Our list of phases has no other structure of this formula, so none was compared.", "Few compounds of Pa have been made, so a missing competing phase is likelier than usual.", "A partly filled 5f shell has several states in r²SCAN, and a calculation can end in one that is up to 0.1 eV per atom above the lowest, with another gap and another ranking of the magnetic orders.", "The moments on protactinium and neptunium are the spins alone, without the orbital moment, which opposes the spin and is usually as large or larger. The real moments on protactinium and neptunium, and their order, may be quite different, or they may vanish.", "Protactinium and neptunium have no stable isotopes, so this crystal is radioactive.", "r²SCAN puts the filled 5f levels of protactinium and neptunium too high and the empty ones too low, which can close a gap.", "r²SCAN+rVV10 can give a metal moments that are too large, or that the real one lacks, and can choose the wrong order."], "caution": "Some of these results are doubtful; see the notes after them.", "values": {"formation_energy_eV_per_atom": -1.822, "energy_above_hull_meV_per_atom": 16, "cohesive_energy_eV_per_atom": 5.03, "band_gap_eV": 0.0, "states_at_fermi_level_per_eV_per_atom": 0.37, "unenhanced_sommerfeld_coefficient_mJ_per_K2_per_mol_of_atoms": 0.88, "density_g_per_cm3": 6.09, "volume_Å3_per_atom": 29.38, "magnetic_order": "antiferromagnetic", "kind_of_order_is_decided_in_this_method": false, "net_moment_μB_per_formula_unit": 0.0, "formation_energy_with_spin_orbit_eV_per_atom": -1.798, "band_gap_with_spin_orbit_eV": 0.0, "states_at_fermi_level_with_spin_orbit_per_eV_per_atom": 0.4, "dimensions_of_bonding": 3, "is_polar": false, "nearest_neighbours_Å": {"Pa–S": 2.76, "Np–S": 2.83, "Cs–S": 3.44}, "neighbours": {"Cs1": "6 S at 3.44 Å", "Cs2": "6 S (4 at 3.48 and 2 at 3.49 Å)", "Pa": "6 S (2 at 2.76 and 4 at 2.80 Å) [PaS₆ octahedron, angles 87 to 93°]", "Np": "6 S (2 at 2.83 and 4 at 2.84 Å) [NpS₆ octahedron, angles 85 to 95°]", "S1": "2 Pa at 2.80 Å, 1 Np at 2.83 Å and 3 Cs (1 at 3.44 and 2 at 3.48 Å)", "S2": "1 Pa at 2.76 Å, 2 Np at 2.84 Å and 3 Cs (2 at 3.44 and 1 at 3.49 Å)"}, "lowest_mixture_of_other_formulas": [{"formula": "CsNpS2", "space_group": "P6_3/mmc", "share_of_atoms": 0.5, "formation_energy_eV_per_atom": -1.926, "structure_is_from": "Alexandria"}, {"formula": "Cs2PaS3", "space_group": "C2/m", "share_of_atoms": 0.375, "formation_energy_eV_per_atom": -1.747, "structure_is_by_analogy": true}, {"formula": "PaS", "space_group": "Fm-3m", "share_of_atoms": 0.125, "formation_energy_eV_per_atom": -1.753, "structure_is_by_analogy": true}], "energy_above_that_mixture_meV_per_atom": 16}, "structure": {"cell": {"a": 7.121, "b": 4.072, "c": 8.432, "beta": 105.94}, "sites": [["Cs", "1a", 0, 0, 0], ["Cs", "1e", 0.5, 0.5, 0], ["Pa", "1f", 0, 0.5, 0.5], ["Np", "1g", 0.5, 0, 0.5], ["S", "2m", 0.2249, 0, 0.6875], ["S", "2n", 0.2622, 0.5, 0.3116]], "relaxed_in": "r²SCAN+rVV10", "before_relaxation": {"source": "a calculated one from the Alexandria database", "space_group": "P2/m", "cell": {"a": 7.103, "b": 4.102, "c": 8.468, "beta": 106.19}, "sites": [["Cs", "1a", 0, 0, 0], ["Cs", "1e", 0.5, 0.5, 0], ["Pa", "1f", 0, 0.5, 0.5], ["Np", "1g", 0.5, 0, 0.5], ["S", "2m", 0.2235, 0, 0.6837], ["S", "2n", 0.2672, 0.5, 0.3178]]}}, "notes_on_the_results": {"notes": ["Through its 6 S, Pa shares edges with 2 Pa and 4 Np. Through its 6 S, Np shares edges with 4 Pa and 2 Np. That count leaves out Cs.", "The magnetic order is undecided, since the lowest states are too close to rank with confidence."]}, "run_times": {"relaxation_and_ground_state": ["The learned potential PET-OMat, first guess at the structure, which DFT may not use (8 atoms): 13 s on 4 vCPUs (AMD EPYC).", "r²SCAN+rVV10 single point (8 atoms, 48 k-points, spin-polarised): 98 s on 4 vCPUs (Intel Xeon).", "r²SCAN+rVV10 single point, 18 runs (spin-polarised): from 44 s (8 atoms, 240 k-points, light settings) to 5.8 min (8 atoms, 360 k-points) on 16 vCPUs (Intel Xeon), summing to 32 min.", "r²SCAN+rVV10 relaxation, 2 runs (8 atoms, spin-polarised, 5 steps): 3.3 min (168 k-points) and 4.2 min (360 k-points) on 16 vCPUs (Intel Xeon).", "r²SCAN+rVV10 single point with band energies (16 atoms, 180 k-points, bands at 162 k-points, spin-polarised): 9.0 min on 16 vCPUs (Intel Xeon).", "r²SCAN+rVV10 single point with density of states (16 atoms, 40 k-points, 320-point k-mesh for the density of states, spin-polarised): 3.3 min on 16 vCPUs (Intel Xeon).", "r²SCAN+rVV10+SOC single point with density of states (16 atoms, 40 k-points, 320-point k-mesh for the density of states): 24 min on 16 vCPUs (Intel Xeon).", "Together these used 20 vCPU-hours."]}}